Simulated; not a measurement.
{"formula": "W", "space_group": "Pm-3n", "property": "dilute substitutional solute", "of": {"solute": "Ru"}, "method": {"name": "r²SCAN supercell, relaxed in a fixed cell and corrected for its strain", "program": "dft", "known_error": "In pure non-magnetic metals, plain r²SCAN missed 22 measured heats of solution by 0.13 eV on average and up to 0.5, 32 changes of volume by 0.6 Å³ and up to 3.8, with transition metals' the worst, and 18 bindings with a vacancy by 0.07 eV and up to 0.2, and all three heats at saturation were 0.3 to 0.7 eV too high."}, "notes": ["One atom of Ru took the place of one of W in a supercell of 64 atoms that repeats every 10.1 Å, and the atoms were relaxed in the fixed cell. Each of two unlike sites was calculated.", "No site between the atoms was calculated. Each relaxation kept its starting symmetry, so a lower form with less would have been missed. Zero-point motion and the entropy of vibrations are left out.", "An element's sites are numbered in the order in which the structure lists them.", "The values leave out spin–orbit coupling.", "The remaining notes are on the crystal's structure and ground state.", "A real form can lie above another if it is made at high pressure or temperature. DFT can also misrank two forms, as r²SCAN puts rutile above anatase, and hcp Co above bcc."], "structure": {"cell": {"a": 5.054}, "sites": [["W", "2a", 0, 0, 0], ["W", "6c", 0.25, 0, 0.5]], "relaxed_in": "r²SCAN", "starting_structure": "a calculated one from the Open Quantum Materials Database"}, "values": {"replaces": "W", "site": ["W", "2a", 0, 0, 0], "heat_of_solution_from_its_element_eV": -0.02, "the_same_with_the_replaced_atom_put_in_its_reference_form_eV": -0.13, "heat_of_solution_at_saturation_eV": null, "change_of_volume_Å3_per_solute_atom": -2.8, "strongest_binding_with_a_neighbouring_vacancy_eV": 0.22}, "ground_state": {"method": "r²SCAN", "program": "dft", "energy_above_hull_meV_per_atom": 111, "magnetic_order": "none"}, "notes_on_the_results": {"notes": ["Its heat of solution on W1 is −0.13 eV, counted from hcp Ru (space group P6_3/mmc). It would be 0.49 eV on W2. At saturation the heat on W1 is −0.06 eV, with a chemical potential, counted from the element at 0 K, of −0.07 eV for Ru, in equilibrium with solid WRu₃ from the Materials Project. The heats in these notes put the replaced atom in its element's reference form, which by this method lies 110 meV per atom below the host. That lowers them by as much, or by more where a compound sets one. The heat at saturation isn't settled for this form of the host, and is only for information.", "Relaxing moves the nearest atoms: 12 W by 0.01 Å inwards on average. By the cell's stress and the host's bulk modulus, each atom of Ru would shrink the crystal by 2.8 Å³, or 17% of a mean atom's volume. The Ru has next to no moment.", "Its binding energy with a vacancy of W2 at 2.83 Å is 0.22 eV, so they attract. There the Ru, which is on W1, hardly moves towards the empty site or away. That is counted from the solute and the vacancy in cells of their own, with every cell corrected for its strain.", "The remaining notes are on the crystal's structure and ground state.", "The crystal lies 111 meV per atom above another structure of this formula, a measured one (COD 9006486) in space group Im-3m."]}, "run_times": {"this_property": ["Choice of a supercell: 2 s on 16 vCPUs (AMD EPYC).", "r²SCAN single point, 3 runs (8 atoms, 1,024 k-points): 7 to 11 s each on 4 vCPUs (AMD EPYC), summing to 27 s.", "r²SCAN single point, 9 runs: from 41 s (64 atoms, 3×3×3 k-mesh, spin-polarised) to 5.2 min (63 atoms, 128 k-points) on 16 vCPUs (AMD EPYC), summing to 20 min.", "r²SCAN relaxation in a fixed cell, 8 runs (3×3×3 k-mesh): from 21 s (64 atoms, 3 steps) to 2.6 min (63 atoms, 6 steps) on 16 vCPUs (AMD EPYC), summing to 8.8 min.", "Together these used 7.8 vCPU-hours.", "Its runs, timed or not, include those on the perfect crystal, but not any shared ones behind its elements' energies and its competing phases."]}}